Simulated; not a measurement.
{"formula": "NiFe(PO4)2", "space_group": "P2_1/m", "property": "refractive index and optical absorption", "method": {"name": "r²SCAN+U by independent particles, moved to HSE06's gap, without excitons, local fields, phonons or spin–orbit coupling", "program": "dft", "known_error": "We have no test on magnets, and in our tests on 54 other crystals with direct gaps over 1.2 eV, it missed the refractive index measured below the gap by 3% on average."}, "notes": ["HSE06 can hold up moments and open a false gap in a compound that is really a metal, as many with one d electron or a mixed valence are.", "The onsets share the error of HSE06's gap. In our tests on 44 magnetic insulators of 3d metals, HSE06 missed the measured gap, mostly an edge of absorption, by 0.7 eV on average, and was usually too wide.", "The remaining notes are on the crystal's structure and ground state.", "In our tests on oxides, the gap in r²SCAN with a U missed measured ones by 0.5 eV on average, and was about as often too wide as too narrow.", "r²SCAN+U can choose the wrong magnetic order, or give one to a crystal that really has none."], "caution": "Some of these results are doubtful; see the notes after them.", "values": {"refractive_index_at_long_wavelengths": 2.39, "electronic_permittivity": 5.7, "refractive_index_at_589_nm": 1.71, "refractive_index_at_589_nm_by_polarisation": {"nearly perpendicular to the ab plane": 1.84, "along b": 1.23, "at 9° from a": 2.37}, "birefringence_at_long_wavelengths": 0.715, "birefringence_at_589_nm": 1.139, "abbe_number": null, "onset_of_direct_absorption_at_1_per_μm_eV": 1.47, "onset_above_band_gap_eV": 0.04, "onset_of_direct_absorption_at_10_per_μm_eV": 1.51, "direct_absorption_at_589_nm_per_μm": 26, "efficiency_of_an_ideal_solar_cell_0.5_μm_thick_by_direct_absorption_percent": 31.2}, "structure": {"cell": {"a": 4.739, "b": 5.736, "c": 9.685, "beta": 90.72}, "sites": [["Ni", "2e", 0.0701, 0.25, 0.221], ["Fe", "2e", 0.439, 0.25, 0.7272], ["P", "2e", 0.6129, 0.25, 0.4026], ["P", "2e", 0.8927, 0.25, 0.9129], ["O", "2e", 0.2061, 0.25, 0.8895], ["O", "2e", 0.2911, 0.25, 0.3815], ["O", "2e", 0.66, 0.25, 0.5577], ["O", "2e", 0.8269, 0.25, 0.0665], ["O", "4f", 0.2399, 0.5406, 0.6688], ["O", "4f", 0.2619, 0.5432, 0.1624]], "relaxed_in": "r²SCAN+U (U = 2.4 eV on Ni and 2.5 eV on Fe)", "starting_structure": "a calculated one from the Alexandria database"}, "ground_state": {"method": "r²SCAN+U", "program": "dft", "energy_above_hull_meV_per_atom": 81, "magnetic_order": "antiferromagnetic"}, "notes_on_the_results": {"notes": ["Every transition is moved up by 1.14 eV, which makes the least direct gap 1.47 eV, as in HSE06. The band gap in HSE06 is 1.42 eV, and without phonons nothing is absorbed between the two.", "The transition across r²SCAN+U's least direct gap is weak: its Kane energy 2|p|²/m is 0.07 eV, as a mean over polarisations. That is summed over the 2 transitions within about 0.03 eV of the lowest. No transition at that point up to 3.0 eV higher has a mean Kane energy of 1 eV. But absorption is strong just above that gap, so the transition across the least direct gap doesn't describe the edge.", "Some polarisation reaches 1 per μm at 1.47 eV, and at 1.62 eV all of them do, a spread of 0.16 eV. The first polarisation lies along b and the last at 13° from a, 90° apart.", "Up to 8 eV, the mean ε₂, smoothed by 0.1 eV, has peaks of 7.4 at 1.7 eV and 2.4 at 4.6 eV.", "Light of 589 nm lies above the direct gap, so the index there is the real part of a complex one, which we haven't tested and which can change fast with the wavelength. The mean index doesn't rise from 656 nm to 486, where it is 2.32 and 1.68, so it has no Abbe number.", "Sunlight (AM1.5G) offers 32.0 mA/cm² above the band gap of 1.42 eV, of which a film 500 nm thick on a mirror, with no reflection at its front, absorbs 30.2. With only the radiative loss of a perfect absorber with that gap, a film's efficiency would be 31.2%. That is as uncertain as the absorption near the edge.", "The shift exceeds the gap that it corrects, so the strength of the absorption near the edge is uncertain. Where that absorption is strong, the index is uncertain too, even at long wavelengths. In a magnet one shift for all transitions is crude, and those within an ion's own shell, which colour many such crystals, are missing."]}, "run_times": {"this_property": ["HSE06 single point with band energies (48 atoms, 18 k-points, bands at 7 k-points, spin-polarised): 94 s on 32 vCPUs (AMD EPYC).", "r²SCAN+U single point with independent-particle optics (48 atoms, 192 k-points, 96-point k-mesh for the optics, 347 bands, k·p interpolation between the k-points, spin-polarised): 4.3 min on 16 vCPUs (AMD EPYC).", "r²SCAN+U single point with independent-particle optics (48 atoms, 192 k-points, 1 k-point for the optics, 94 empty bands, spin-polarised): 4.6 min on 16 vCPUs (AMD EPYC).", "Together these used 3.2 vCPU-hours."]}}